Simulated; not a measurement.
{"formula": "V3Cr2Ru", "space_group": "P4/mmm", "property": "magnetic moments under pressure", "method": {"name": "r²SCAN, from cells of slightly less and more volume with the shape and atoms relaxed, at 0 K", "program": "dft", "known_error": "In our tests of r²SCAN on three strongly magnetic metals, the net moment's fall with pressure was within 12% of the measured one in two of them, but three times too small in YFe₂, and in 29 crystals whose d ln m/d ln V was 1 or more, another meta-GGA found no magnetic order in half, and typically differed by a factor of two in the rest."}, "notes": ["r²SCAN can give V, Cr or Mn moments that are too large, or that the real metal lacks, and may then make it far too soft. In one test, on ten metals in which a third or more of the atoms were of those elements and had at least 1 μB, three bulk moduli were 24 to 43% below the measured ones, and the rest within 18%.", "The remaining notes are on the crystal's structure and ground state.", "r²SCAN puts the magnetic metals Cr, Fe and Co too low in energy beside many of their compounds, so one that has been made can seem unstable, most of all where that element is among its competing phases.", "r²SCAN can give a metal moments that are too large, or that the real one lacks, and can choose the wrong order."], "values": {"log_moment_slope_with_log_volume": 5.72, "hydrostatic_bulk_modulus_GPa": 172}, "structure": {"cell": {"a": 2.947, "c": 8.87}, "sites": [["V", "1a", 0, 0, 0], ["V", "2g", 0, 0, 0.3269], ["Cr", "2h", 0.5, 0.5, 0.1657], ["Ru", "1d", 0.5, 0.5, 0.5]], "relaxed_in": "r²SCAN", "starting_structure": "a calculated one from the Open Quantum Materials Database"}, "ground_state": {"method": "r²SCAN", "program": "dft", "energy_above_hull_meV_per_atom": 41, "magnetic_order": "ferrimagnetic"}, "notes_on_the_results": {"notes": ["With 2% less and more volume (steps of 0.02 in ln V), and the shape and atoms relaxed, in the same magnetic order, the pressure changes by +3.67 and −3.23 GPa, which is a bulk modulus of 172 GPa. Each 1% of volume changes a by 0.34% and c by 0.31%.", "The integral of the spin density's size, which is 1.06 μB per atom, changes by −11.51% when squeezed and by +11.36% when stretched, so d ln m/d ln V is 5.72. The net moment changes by +0.008 and −0.003 μB per formula unit."]}, "run_times": {"this_property": ["r²SCAN relaxation in a fixed cell, 5 runs (6 atoms, 1,152 k-points, spin-polarised): from 11 s (1 step) to 22 s (3 steps) on 16 vCPUs (AMD EPYC), summing to 86 s."]}}